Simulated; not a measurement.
{"formula": "Y3PdN", "space_group": "Cmcm", "property": "orbital make-up of the electronic states", "method": {"name": "r²SCAN, with Löwdin's projections of the states", "program": "our DFT code", "known_error": "In our tests on 61 crystals, our DFT code and VASP agreed within 0.05 eV on a centre and 1 point on a share nine times in ten, but another choice of orbitals often changes a share by 10 to 60% of itself, and typically moves a centre by 0.1 eV, or by 0.3 for an early metal's d and 0.7 for a metal's p."}, "notes": ["Our DFT code projects the states on free atoms' orbitals, made orthogonal by Löwdin's method, and our own script averages over energy, so counts and shares are approximate.", "A shell's centre is the mean energy of the middle 80% of its filled states, over all its element's atoms, and its marks are the means around their 10% and 90% points. Its count includes its share of the bonds, so a formally empty shell has one too.", "What a shell has below the lowest energy that is counted, as in the 2s bands of N, O and F, is left out, so its count can be short.", "Energies are from the Fermi level, and states are counted down to −12 eV. A shell may have gaps between its marks, so its centre is a mean and needn't be a level. Weight in a distant band can pull a mark far out, and the centre too.", "Densities of states are of both spins, and are converged to about 5%, except beside narrow peaks and in dips. Those at the Fermi level are averaged over about 0.1 eV, so beside a steep edge they take in its tail.", "The rest of the states lies in shells that aren't named, such as most elements' outer s, or in no orbital, as between the atoms. Most metals' empty p shells aren't projected on, so their neighbours' counts and shares take in part of that weight.", "The d shell of Y is wide enough to take in part of the neighbours' states, so its weight in the filled states and at the Fermi level can be too high.", "The remaining notes are on the crystal's structure and ground state.", "r²SCAN can give a metal moments that are too large, or that the real one lacks, and can choose the wrong order."], "values": {"filled_shells": {"Y 4d": {"electrons_per_atom": 1.8, "centre_eV": -2.05, "lower_mark_eV": -4.1, "upper_mark_eV": -0.2}, "Pd 4d": {"electrons_per_atom": 9.3, "centre_eV": -3.28, "lower_mark_eV": -3.7, "upper_mark_eV": -2.8}, "N 2p": {"electrons_per_atom": 4.2, "centre_eV": -3.42, "lower_mark_eV": -4.3, "upper_mark_eV": -2.3}}, "states_at_the_fermi_level_per_eV_per_atom": 0.59, "mean_states_per_eV_per_atom_in_ranges_from_the_fermi_level": {"−1.5 to 0 eV": 0.52, "−0.3 to 0 eV": 0.76, "0 to 0.3 eV": 0.57, "0 to 1.5 eV": 0.67}, "shares_at_the_fermi_level_percent": {"Y 4d": 75, "Pd 4d": 5, "N 2p": 3, "the rest": 18}, "states_at_the_fermi_level_per_eV_per_atom_of_its_element": {"Y 4d": 0.73, "Pd 4d": 0.14, "N 2p": 0.08}}, "structure": {"cell": {"a": 3.594, "b": 12.568, "c": 9.286}, "sites": [["Y", "4c", 0, 0.0609, 0.25], ["Y", "8f", 0, 0.3736, 0.0603], ["Pd", "4c", 0, 0.7469, 0.25], ["N", "4a", 0, 0, 0]], "relaxed_in": "r²SCAN", "starting_structure": "a calculated one from the Alexandria database"}, "ground_state": {"method": "r²SCAN", "program": "our DFT code", "energy_above_hull_meV_per_atom": 77, "magnetic_order": "ferromagnetic", "kind_of_order_is_decided_in_this_method": false}, "notes_on_the_results": {"notes": ["Within 1.5 eV of the Fermi level the density of states, per eV and atom and averaged over about 0.1 eV, is highest (0.80) at +0.45 eV. Within 1.5 eV of the Fermi level it is lowest (0.29) at the lower end of that range."]}, "run_times": {"this_property": ["Our DFT code, r²SCAN single point with density of states, 4 runs (10 atoms, 2,527-point k-mesh for the density of states, spin-polarised): from 1.8 min (400 k-points) to 4.0 min (1,536 k-points) on 16 vCPUs (AMD EPYC), summing to 11 min."]}}